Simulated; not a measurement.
{"formula": "Ca4Ir8As7", "space_group": "P2_1/m", "property": "surface energy and work function", "of": {"face": "(1 0 -1)", "terminations": ["half a plane of As, with As at 0.13 Å, Ir at 0.53 Å, Ca at 0.72 Å, Ir at 0.94 Å, Ir at 1.27 Å, 2 As at 1.75 Å, Ir at 2.22 Å, Ir at 2.55 Å, Ca at 2.77 Å, Ir at 2.96 Å, As at 3.36 Å, 2 As at 3.50 Å and Ca at 3.70 Å beneath it as cut", "half a plane of As, with CaIr at 0.23 Å beneath it as cut"]}, "method": {"name": "r²SCAN on a slab", "program": "dft", "known_error": "In our r²SCAN tests, work functions were 0.2 eV too low on average and up to 0.7 (37 faces of 16 crystals), and five elements' mean surface energies within 21% of measurement; compounds' are untested."}, "notes": ["The surface stress is rough: in our test on one face of a metal, it went from 0.8 to 1.9 N/m with the mesh and the thickness.", "The cut leaves half of one plane on each side, and a face that ends in a whole plane can have very different values.", "The slab's two sides differ, so its energy and stress are their means, and any pair of numbers is in the order of the terminations.", "The slab is bare and stoichiometric. A learned potential (PET-OMat) chose its cut and starting positions, from which r²SCAN relaxed it, with its middle held. A reconstruction may have been missed, and no other thickness was tried.", "The values leave out spin–orbit coupling."], "values": {"mean_surface_energy_J_per_m2": 1.05, "work_function_eV": [4.38, 3.79], "mean_tensile_surface_stress_averaged_over_directions_N_per_m": 0.2, "outer_atoms_move_out_from_slab_middle_A": [{"As": -0.1}, {"As": 0.24}]}, "structure": {"cell": {"a": 12.969, "b": 4.08, "c": 13.518, "beta": 98.28}, "sites": [["Ca", "2e", 0.0146, 0.25, 0.2094], ["Ca", "2e", 0.601, 0.25, 0.7029], ["Ca", "2e", 0.7139, 0.25, 0.0665], ["Ca", "2e", 0.7884, 0.25, 0.394], ["Ir", "2e", 0.0551, 0.25, 0.4521], ["Ir", "2e", 0.1646, 0.25, 0.7707], ["Ir", "2e", 0.2214, 0.25, 0.0997], ["Ir", "2e", 0.421, 0.25, 0.5019], ["Ir", "2e", 0.4854, 0.25, 0.9272], ["Ir", "2e", 0.5545, 0.25, 0.2198], ["Ir", "2e", 0.8417, 0.25, 0.639], ["Ir", "2e", 0.9246, 0.25, 0.9724], ["As", "2e", 0.0304, 0.25, 0.6282], ["As", "2e", 0.1089, 0.25, 0.9345], ["As", "2e", 0.2443, 0.25, 0.4202], ["As", "2e", 0.3477, 0.25, 0.7799], ["As", "2e", 0.4041, 0.25, 0.0851], ["As", "2e", 0.5599, 0.25, 0.3987], ["As", "2e", 0.809, 0.25, 0.8106]], "relaxed_in": "r²SCAN", "starting_structure": "a measured one from the Crystallography Open Database", "slab": {"atoms": 76, "thickness_A": 20.0, "surface_cell": {"a": 4.08, "b": 17.33, "gamma": 90.0}}}, "ground_state": {"method": "r²SCAN", "program": "dft", "energy_above_hull_meV_per_atom": 0, "magnetic_order": "none"}, "notes_on_the_results": {"notes": ["The cut breaks 12.7 Ca–As (2.97 to 3.45 Å), 7.1 Ir–As (2.40 to 2.43 Å) and 1.4 Ca–Ir (3.17 Å) bonds per nm², besides 4.2 Ca–As (3.53 to 3.59 Å) contacts, for the two new faces together.", "Another cut of this face gives 1.1 J/m², as the mean of its two sides.", "Another cut of this face gives 1.08 J/m²."]}, "run_times": {"this_property": ["The learned potential PET-OMat, first guess at the structure, which DFT may not use (38 atoms): 16 s on 4 vCPUs (AMD EPYC).", "The learned potential PET-OMat, screening and relaxations of candidate slabs, 4 runs: from 1.9 min (at most 112 atoms, 1 face) to 5.8 min (at most 112 atoms, 8 faces) on 16 vCPUs (AMD EPYC), summing to 15 min.", "r²SCAN relaxation in a fixed cell, 7 runs (cell with vacuum): from 57 s (38 atoms, 27 k-points, 5 steps) to 9.0 min (76 atoms, 27 k-points, 7 steps) on 16 vCPUs, summing to 32 min.", "r²SCAN single point, 12 runs: from 70 s (38 atoms, 56 k-points, cell with vacuum) to 5.7 min (76 atoms, 56 k-points, cell with vacuum) on 16 vCPUs, summing to 32 min.", "Together these used 21 vCPU-hours.", "These runs were for 7 cuts of its faces together."]}}